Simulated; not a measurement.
{"pair": "Kr–Lu", "atomic_numbers": [36, 71], "series": ["Short-range repulsion between Kr and another atom", "Short-range repulsion between Lu and another atom"], "about": "The energy of two neutral atoms as they're pushed together, over that of the separate atoms in the same method. It sets how an ion scatters and slows in plasma etching, sputtering and implantation. Each value is that of the lowest electronic state found with the nuclei at rest. A real collision can be too fast to stay in that state, and can eject electrons, and in a solid the neighbours change the last few eV.", "method": "All-electron calculations in PySCF, spin-unrestricted, with scalar relativity (spin-free X2C), Gaussian nuclei, density fitting and no spin–orbit coupling. The basis is Dyall's uncontracted all-electron triple-zeta one, to which we added even-tempered diffuse functions, and d and f functions in its gaps. It has no counterpoise correction. Of the functionals, r²SCAN is the main one, and only ωB97M-V has a term for dispersion.", "search": "At each distance r²SCAN searched the spins and the numbers of filled σ, π, δ and φ orbitals, in the like double-zeta basis, with real orbitals and the symmetry C2v. It moved one electron at a time, tried the neighbouring distances' configurations and orbitals, and tried opposite spins on the two atoms. The other methods ranked up to twelve of its configurations within 2 eV of its lowest, in that basis. Its own lowest few and each of theirs were then run in the triple-zeta basis, where each method gives its lowest. They all start from r²SCAN's orbitals, so they can miss a state that it puts higher or lacks, as where Hartree–Fock would part the two spins further, or slide into another of the same symmetry. No solution's stability was tested, so one may be a saddle point, and too high. For each free atom, up to eight within 2 eV were run in every method. A d-block atom was also run from every high-spin filling of its s and d orbitals, and of their hybrids. Under about 100 eV, Hartree–Fock then made a like search of its own for the pair, and gives the lower of its two results. MP2 and CCSD(T) weren't run on that search's states.", "correlated_methods": "CCSD(T) is unrestricted MP2 in the triple-zeta basis, plus the difference between CCSD(T) and MP2 in the double-zeta one, without its highest empty orbitals. For the pair it's the lowest over the configurations that are lowest in r²SCAN, ωB97M-V or MP2. A run with an amplitude over 0.6 has broken down, and isn't counted, for the pair or for an atom. CCSD(T) also needs the same Hartree–Fock determinant in both bases. So under 100 eV it isn't given where a jump in the difference between their MP2 correlation energies suggests otherwise, as at about 0.2% of points. MP2 and CCSD(T) correlate the outer 31 of the 107 electrons, and are given only at distances where a gap still lies between those and the rest. In MP2 tests of four heavy pairs that freeze shallow shells, that raised the repulsion by up to 4% at 20 to 110 eV, and by up to 16% at a few eV.", "formulas": "ZBL, Kr–C and Molière aren't calculations of this pair. They're the general screened Coulomb formulas that simulators of sputtering and implantation use, with the last two on Firsov's screening length, as in SDTrimSP's manual (Mutzke et al., report IPP 2019-02).", "numerical_checks": "A sample of 89 pairs was searched again, about twice as widely. Atoms with open d shells are the hardest to search, and there is one such atom in 39 of those pairs, and two in 14. Of the sample's 1845 distances, the second search was over 0.05 eV lower at 5 (at worst by 0.08 eV, for Mg–La at 2.2 Å, or 4% of its energy of 2.11 eV), and the first at 4 (at worst by 0.12 eV, for Br–Zr at 2 Å, or 7.1% of its energy of -1.67 eV). At 24 test geometries of 12 pairs, a much finer grid, exact integrals on the same density, and dropping fewer nearly dependent functions each moved r²SCAN's repulsion by at most 0.004 eV, and at most 0.7%.", "lab_check": "This sort of pair hasn't been checked against measurements, which we have only for pairs of noble gases. Pairs of noble gases missed our check against 26 curves of 14 pairs, which were fitted to the scattering of fast beams between 1954 and 1974, and mostly come from one review (Leonas, Sov. Phys. Usp. 15, 266 (1973)). At the middles of those curves, from 0.4 to 78 eV, r²SCAN's closest approach is off by a mean 5.4% (the mark was 5%, the signed mean is +3.7% and the worst 13%), CCSD(T)'s by 5.4% and the ZBL formula's by 9.7%. In its changes between pairs, of a mean 0.61 Å, r²SCAN is off by 21% (the mark was a third), with the right sign in 219 of the 222 over 0.1 Å.", "doubts": ["Some of these results are doubtful; see the notes after them."], "free_atoms_in_r²SCAN": {"Kr": {"spin": 0, "highest_filled_level_eV": -9.65}, "Lu": {"spin": 1, "highest_filled_level_eV": -2.62}}, "energies_eV": [{"distance_Å": 0.35, "r²SCAN": 8754.5, "LDA": 8737.1, "PBE0": 8749.1, "ωB97M-V": 8754.3, "Hartree–Fock": 8750.9, "ZBL": 9706.4, "Kr–C": 8844.4, "Molière": 10037.4}, {"distance_Å": 0.4, "r²SCAN": 5959.1, "LDA": 5945.4, "PBE0": 5955.6, "ωB97M-V": 5960.2, "Hartree–Fock": 5957.8, "ZBL": 6688.5, "Kr–C": 6044.8, "Molière": 7175.3}, {"distance_Å": 0.45, "r²SCAN": 4197.0, "LDA": 4185.6, "PBE0": 4194.6, "ωB97M-V": 4198.8, "Hartree–Fock": 4197.8, "ZBL": 4739.3, "Kr–C": 4242.8, "Molière": 5238.5}, {"distance_Å": 0.5, "r²SCAN": 3022.5, "LDA": 3012.9, "PBE0": 3021.2, "ωB97M-V": 3024.8, "Hartree–Fock": 3026.2, "ZBL": 3434.8, "Kr–C": 3044.4, "Molière": 3884.2}, {"distance_Å": 0.6, "r²SCAN": 1590.8, "LDA": 1584.0, "PBE0": 1590.2, "ωB97M-V": 1592.8, "Hartree–Fock": 1593.0, "MP2": 1592.7, "CCSD(T)": 1593.7, "ZBL": 1901.6, "Kr–C": 1651.9, "Molière": 2206.8}, {"distance_Å": 0.7, "r²SCAN": 887.1, "LDA": 882.0, "PBE0": 887.0, "ωB97M-V": 889.0, "Hartree–Fock": 889.2, "MP2": 887.1, "CCSD(T)": 888.4, "ZBL": 1109.7, "Kr–C": 945.2, "Molière": 1292.7}, {"distance_Å": 0.8, "r²SCAN": 530.3, "LDA": 526.0, "PBE0": 530.4, "ωB97M-V": 532.2, "Hartree–Fock": 533.6, "MP2": 530.1, "CCSD(T)": 531.6, "ZBL": 673.5, "Kr–C": 562.0, "Molière": 773.7}, {"distance_Å": 0.9, "r²SCAN": 331.9, "LDA": 328.0, "PBE0": 332.1, "ωB97M-V": 333.6, "Hartree–Fock": 336.3, "MP2": 331.6, "CCSD(T)": 333.3, "ZBL": 421.7, "Kr–C": 343.6, "Molière": 470.5}, {"distance_Å": 1.0, "r²SCAN": 212.9, "LDA": 209.5, "PBE0": 213.3, "ωB97M-V": 214.6, "Hartree–Fock": 218.1, "MP2": 212.4, "CCSD(T)": 214.3, "ZBL": 271.0, "Kr–C": 214.4, "Molière": 289.7}, {"distance_Å": 1.1, "r²SCAN": 140.1, "LDA": 137.2, "PBE0": 140.6, "ωB97M-V": 141.8, "Hartree–Fock": 145.5, "MP2": 139.4, "CCSD(T)": 141.4, "ZBL": 178.1, "Kr–C": 135.8, "Molière": 180.2}, {"distance_Å": 1.2, "r²SCAN": 93.96, "LDA": 91.52, "PBE0": 94.6, "ωB97M-V": 95.63, "Hartree–Fock": 99.19, "MP2": 93.33, "CCSD(T)": 95.39, "ZBL": 119.5, "Kr–C": 87.05, "Molière": 113.0}, {"distance_Å": 1.3, "r²SCAN": 64.0, "LDA": 61.69, "PBE0": 64.6, "ωB97M-V": 65.4, "Hartree–Fock": 69.37, "MP2": 63.25, "CCSD(T)": 65.23, "ZBL": 81.66, "Kr–C": 56.32, "Molière": 71.39}, {"distance_Å": 1.4, "r²SCAN": 43.87, "LDA": 41.88, "PBE0": 44.42, "ωB97M-V": 45.1, "Hartree–Fock": 48.67, "MP2": 43.34, "CCSD(T)": 45.03, "ZBL": 56.75, "Kr–C": 36.7, "Molière": 45.36}, {"distance_Å": 1.5, "r²SCAN": 30.39, "LDA": 28.66, "PBE0": 30.87, "ωB97M-V": 31.45, "Hartree–Fock": 34.57, "MP2": 30.04, "CCSD(T)": 31.43, "ZBL": 40.05, "Kr–C": 24.06, "Molière": 28.96}, {"distance_Å": 1.6, "r²SCAN": 21.18, "LDA": 19.68, "PBE0": 21.59, "ωB97M-V": 22.08, "Hartree–Fock": 24.68, "MP2": 20.98, "CCSD(T)": 22.08, "ZBL": 28.66, "Kr–C": 15.85, "Molière": 18.58}, {"distance_Å": 1.8, "r²SCAN": 10.38, "LDA": 9.279, "PBE0": 10.67, "ωB97M-V": 11.0, "Hartree–Fock": 12.61, "MP2": 10.42, "CCSD(T)": 10.97, "ZBL": 15.2, "Kr–C": 6.968, "Molière": 7.732}, {"distance_Å": 2.0, "r²SCAN": 5.139, "LDA": 4.359, "PBE0": 5.358, "ωB97M-V": 5.554, "Hartree–Fock": 6.53, "MP2": 5.179, "CCSD(T)": 5.487, "ZBL": 8.388, "Kr–C": 3.103, "Molière": 3.258}, {"distance_Å": 2.2, "r²SCAN": 2.603, "LDA": 2.012, "PBE0": 2.752, "ωB97M-V": 2.873, "Hartree–Fock": 3.517, "MP2": 2.635, "CCSD(T)": 2.803, "ZBL": 4.767, "Kr–C": 1.396, "Molière": 1.387}, {"distance_Å": 2.4, "r²SCAN": 1.382, "LDA": 0.892, "PBE0": 1.447, "ωB97M-V": 1.507, "Hartree–Fock": 2.019, "MP2": 1.45, "CCSD(T)": 1.5, "ZBL": 2.771, "Kr–C": 0.633, "Molière": 0.595}, {"distance_Å": 2.6, "r²SCAN": 0.745, "LDA": 0.365, "PBE0": 0.789, "ωB97M-V": 0.812, "Hartree–Fock": 1.267, "MP2": 0.882, "CCSD(T)": 0.866, "ZBL": 1.638, "Kr–C": 0.289, "Molière": 0.257}, {"distance_Å": 2.8, "r²SCAN": 0.41, "LDA": 0.114, "PBE0": 0.446, "ωB97M-V": 0.452, "Hartree–Fock": 0.837, "MP2": 0.46, "CCSD(T)": 0.486, "ZBL": 0.981, "Kr–C": 0.133, "Molière": 0.112}, {"distance_Å": 3.0, "r²SCAN": 0.23, "LDA": -0.005, "PBE0": 0.258, "ωB97M-V": 0.255, "Hartree–Fock": 0.549, "MP2": 0.399, "CCSD(T)": 0.326, "ZBL": 0.593, "Kr–C": 0.061, "Molière": 0.049}, {"distance_Å": 3.25, "r²SCAN": 0.111, "LDA": -0.07, "PBE0": 0.129, "ωB97M-V": 0.12, "Hartree–Fock": 0.331, "MP2": 0.187, "CCSD(T)": 0.176, "ZBL": 0.319, "Kr–C": 0.024, "Molière": 0.017}, {"distance_Å": 3.5, "r²SCAN": 0.049, "LDA": -0.09, "PBE0": 0.06, "ωB97M-V": 0.046, "Hartree–Fock": 0.198, "MP2": 0.092, "CCSD(T)": 0.095, "ZBL": 0.173, "Kr–C": 0.009, "Molière": 0.006}, {"distance_Å": 3.75, "r²SCAN": 0.016, "LDA": -0.089, "PBE0": 0.022, "ωB97M-V": 0.006, "Hartree–Fock": 0.114, "MP2": 0.033, "CCSD(T)": 0.05, "ZBL": 0.095, "Kr–C": 0.004, "Molière": 0.002}], "closest_approach": {"about": "The turning point of a head-on collision with that energy in the centre-of-mass frame, by interpolating each method's energies.", "values": [{"energy_eV": 1, "distance_Å": {"r²SCAN": 2.504, "LDA": 2.373, "PBE0": 2.52, "ωB97M-V": 2.532, "Hartree–Fock": 2.713, "MP2": 2.552, "CCSD(T)": 2.547, "ZBL": 2.792, "Kr–C": 2.284, "Molière": 2.277}, "formulas'_errors_in_%_of_r²SCAN's_distance": {"ZBL": 11.5, "Kr–C": -8.8, "Molière": -9.1}, "of_the_methods_but_Hartree–Fock": {"spread_in_%_of_r²SCAN's_distance": 7.2, "against_ZBL": "all stop the atoms closer together"}}, {"energy_eV": 3, "distance_Å": {"r²SCAN": 2.157, "LDA": 2.097, "PBE0": 2.174, "ωB97M-V": 2.187, "Hartree–Fock": 2.255, "MP2": 2.16, "CCSD(T)": 2.179, "ZBL": 2.37, "Kr–C": 2.008, "Molière": 2.019}, "formulas'_errors_in_%_of_r²SCAN's_distance": {"ZBL": 9.9, "Kr–C": -6.9, "Molière": -6.4}, "of_the_methods_but_Hartree–Fock": {"spread_in_%_of_r²SCAN's_distance": 4.1, "against_ZBL": "all stop the atoms closer together"}}, {"energy_eV": 10, "distance_Å": {"r²SCAN": 1.811, "LDA": 1.78, "PBE0": 1.819, "ωB97M-V": 1.828, "Hartree–Fock": 1.87, "MP2": 1.812, "CCSD(T)": 1.827, "ZBL": 1.94, "Kr–C": 1.712, "Molière": 1.741}, "formulas'_errors_in_%_of_r²SCAN's_distance": {"ZBL": 7.1, "Kr–C": -5.5, "Molière": -3.8}, "of_the_methods_but_Hartree–Fock": {"spread_in_%_of_r²SCAN's_distance": 2.6, "against_ZBL": "all stop the atoms closer together"}}, {"energy_eV": 30, "distance_Å": {"r²SCAN": 1.504, "LDA": 1.488, "PBE0": 1.508, "ωB97M-V": 1.513, "Hartree–Fock": 1.542, "MP2": 1.5, "CCSD(T)": 1.513, "ZBL": 1.586, "Kr–C": 1.448, "Molière": 1.492}, "formulas'_errors_in_%_of_r²SCAN's_distance": {"ZBL": 5.5, "Kr–C": -3.7, "Molière": -0.8}, "of_the_methods_but_Hartree–Fock": {"spread_in_%_of_r²SCAN's_distance": 1.7, "against_ZBL": "all stop the atoms closer together"}}, {"energy_eV": 100, "distance_Å": {"r²SCAN": 1.184, "LDA": 1.178, "PBE0": 1.186, "ωB97M-V": 1.188, "Hartree–Fock": 1.198, "MP2": 1.183, "CCSD(T)": 1.188, "ZBL": 1.246, "Kr–C": 1.169, "Molière": 1.227}, "formulas'_errors_in_%_of_r²SCAN's_distance": {"ZBL": 5.2, "Kr–C": -1.3, "Molière": 3.6}, "of_the_methods_but_Hartree–Fock": {"spread_in_%_of_r²SCAN's_distance": 0.9, "against_ZBL": "all stop the atoms closer together"}}, {"energy_eV": 300, "distance_Å": {"r²SCAN": 0.922, "LDA": 0.919, "PBE0": 0.922, "ωB97M-V": 0.924, "Hartree–Fock": 0.926, "MP2": 0.922, "CCSD(T)": 0.923, "ZBL": 0.977, "Kr–C": 0.928, "Molière": 0.993}, "formulas'_errors_in_%_of_r²SCAN's_distance": {"ZBL": 5.9, "Kr–C": 0.7, "Molière": 7.6}, "of_the_methods_but_Hartree–Fock": {"spread_in_%_of_r²SCAN's_distance": 0.4, "against_ZBL": "all stop the atoms closer together"}}, {"energy_eV": 1000, "distance_Å": {"r²SCAN": 0.678, "LDA": 0.678, "PBE0": 0.678, "ωB97M-V": 0.679, "Hartree–Fock": 0.679, "MP2": 0.678, "CCSD(T)": 0.679, "ZBL": 0.72, "Kr–C": 0.69, "Molière": 0.75}, "formulas'_errors_in_%_of_r²SCAN's_distance": {"ZBL": 6.2, "Kr–C": 1.6, "Molière": 10.5}, "of_the_methods_but_Hartree–Fock": {"spread_in_%_of_r²SCAN's_distance": 0.2, "against_ZBL": "all stop the atoms closer together"}}, {"energy_eV": 3000, "distance_Å": {"r²SCAN": 0.501, "LDA": 0.501, "PBE0": 0.501, "ωB97M-V": 0.501, "Hartree–Fock": 0.501, "ZBL": 0.522, "Kr–C": 0.502, "Molière": 0.545}, "formulas'_errors_in_%_of_r²SCAN's_distance": {"ZBL": 4.2, "Kr–C": 0.2, "Molière": 8.7}, "of_the_methods_but_Hartree–Fock": {"spread_in_%_of_r²SCAN's_distance": 0.1, "against_ZBL": "all stop the atoms closer together"}}]}, "momentum_transfer_cross_section": {"about": "The classical scattering integral of 1 − cos θ over the impact area, at that energy in the centre-of-mass frame, by our own quadrature. A calculated curve counts only where it's positive, so the pair's attraction is left out. The nuclear stopping is the energy that the moving atom loses to one at rest, integrated over the impact area, and so is that area times half its loss in a head-on collision. It's for the elements' mean masses, and leaves out electronic stopping.", "values": [{"energy_eV": 100, "area_Å²": {"r²SCAN": 5.1, "LDA": 5.04, "PBE0": 5.12, "ωB97M-V": 5.15, "Hartree–Fock": 5.27, "MP2": 5.08, "CCSD(T)": 5.14, "ZBL": 5.63, "Kr–C": 4.88, "Molière": 5.31}, "formulas'_errors_in_%_of_r²SCAN's_area": {"ZBL": 10.3, "Kr–C": -4.3, "Molière": 4.0}, "nuclear_stopping": {"Kr on Lu": {"energy_in_the_laboratory_eV": 148, "eV_Å²": {"r²SCAN": 330.0, "ZBL": 364.0}}, "Lu on Kr": {"energy_in_the_laboratory_eV": 309, "eV_Å²": {"r²SCAN": 690.0, "ZBL": 761.0}}}}, {"energy_eV": 300, "area_Å²": {"r²SCAN": 3.17, "LDA": 3.14, "PBE0": 3.17, "ωB97M-V": 3.18, "Hartree–Fock": 3.21, "MP2": 3.16, "CCSD(T)": 3.18, "ZBL": 3.52, "Kr–C": 3.17, "Molière": 3.57}, "formulas'_errors_in_%_of_r²SCAN's_area": {"ZBL": 11.3, "Kr–C": 0.0, "Molière": 12.7}, "nuclear_stopping": {"Kr on Lu": {"energy_in_the_laboratory_eV": 444, "eV_Å²": {"r²SCAN": 615.0, "ZBL": 684.0}}, "Lu on Kr": {"energy_in_the_laboratory_eV": 926, "eV_Å²": {"r²SCAN": 1280.0, "ZBL": 1430.0}}}}, {"energy_eV": 1000, "area_Å²": {"r²SCAN": 1.75, "LDA": 1.75, "PBE0": 1.75, "ωB97M-V": 1.76, "Hartree–Fock": 1.76, "MP2": 1.75, "CCSD(T)": 1.75, "ZBL": 1.98, "Kr–C": 1.81, "Molière": 2.12}, "formulas'_errors_in_%_of_r²SCAN's_area": {"ZBL": 12.8, "Kr–C": 3.2, "Molière": 20.9}, "nuclear_stopping": {"Kr on Lu": {"energy_in_the_laboratory_eV": 1479, "eV_Å²": {"r²SCAN": 1140.0, "ZBL": 1280.0}}, "Lu on Kr": {"energy_in_the_laboratory_eV": 3088, "eV_Å²": {"r²SCAN": 2370.0, "ZBL": 2670.0}}}}, {"energy_eV": 3000, "area_Å²": {"r²SCAN": 0.977, "LDA": 0.975, "PBE0": 0.976, "ωB97M-V": 0.977, "Hartree–Fock": 0.977, "ZBL": 1.08, "Kr–C": 0.996, "Molière": 1.18}, "formulas'_errors_in_%_of_r²SCAN's_area": {"ZBL": 10.5, "Kr–C": 2.0, "Molière": 21.1}, "nuclear_stopping": {"Kr on Lu": {"energy_in_the_laboratory_eV": 4437, "eV_Å²": {"r²SCAN": 1900.0, "ZBL": 2100.0}}, "Lu on Kr": {"energy_in_the_laboratory_eV": 9264, "eV_Å²": {"r²SCAN": 3960.0, "ZBL": 4380.0}}}}]}, "electronic_states": {"about": "In r²SCAN. The screening is the energy as a share of the bare nuclei's repulsion. The spin is the excess of electrons with one spin over those with the other, or 2S. Where S² is well over S(S + 1), the determinant mixes several spin states, and its spin needn't be the true ground state's. Other methods' spins are given where their lowest configuration's differs. A dipole is positive if the second atom's end is. The next configuration's energy is over the lowest's, and is given only where one that was run lies within 1 eV. It has to differ in its numbers of σ, π, δ or φ electrons, or of doubly filled orbitals.", "values": [{"distance_Å": 0.35, "screening": 0.0833, "electrons": "39 σ, 44 π, 20 δ, 4 φ", "spin": 1, "S²": 0.75, "highest_filled_level_eV": -2.86, "dipole_D": -1.42, "starts_tried": 5}, {"distance_Å": 0.4, "screening": 0.0648, "electrons": "39 σ, 44 π, 20 δ, 4 φ", "spin": 1, "S²": 0.76, "highest_filled_level_eV": -2.52, "dipole_D": 0.76, "next_configuration_eV": 0.9, "starts_tried": 6}, {"distance_Å": 0.45, "screening": 0.0513, "electrons": "39 σ, 44 π, 20 δ, 4 φ", "spin": 1, "S²": 0.75, "highest_filled_level_eV": -2.34, "dipole_D": 2.88, "next_configuration_eV": 0.31, "starts_tried": 8}, {"distance_Å": 0.5, "screening": 0.0411, "electrons": "39 σ, 44 π, 20 δ, 4 φ", "spin": 1, "S²": 0.75, "highest_filled_level_eV": -2.24, "dipole_D": 0.92, "next_configuration_eV": 0.15, "starts_tried": 6}, {"distance_Å": 0.6, "screening": 0.0259, "electrons": "39 σ, 44 π, 20 δ, 4 φ", "spin": 1, "S²": 0.75, "highest_filled_level_eV": -3.08, "dipole_D": -2.44, "starts_tried": 6}, {"distance_Å": 0.7, "screening": 0.0169, "electrons": "39 σ, 44 π, 20 δ, 4 φ", "spin": 1, "S²": 0.75, "highest_filled_level_eV": -3.17, "dipole_D": -2.64, "starts_tried": 7}, {"distance_Å": 0.8, "screening": 0.0115, "electrons": "39 σ, 44 π, 20 δ, 4 φ", "spin": 1, "S²": 0.75, "highest_filled_level_eV": -3.43, "dipole_D": -2.22, "starts_tried": 12}, {"distance_Å": 0.9, "screening": 0.00812, "electrons": "39 σ, 44 π, 20 δ, 4 φ", "spin": 1, "S²": 0.75, "highest_filled_level_eV": -3.55, "dipole_D": -1.49, "next_configuration_eV": 0.65, "starts_tried": 15}, {"distance_Å": 1.0, "screening": 0.00578, "electrons": "40 σ, 44 π, 19 δ, 4 φ", "spin": 1, "S²": 0.78, "highest_filled_level_eV": -3.85, "dipole_D": -1.97, "next_configuration_eV": 0.56, "starts_tried": 17}, {"distance_Å": 1.1, "screening": 0.00419, "electrons": "40 σ, 44 π, 19 δ, 4 φ", "spin": 1, "S²": 0.9, "highest_filled_level_eV": -3.34, "dipole_D": -1.69, "spin_in_other_methods": {"Hartree–Fock": 5}, "next_configuration_eV": 0.13, "starts_tried": 21}, {"distance_Å": 1.2, "screening": 0.00306, "electrons": "41 σ, 44 π, 18 δ, 4 φ", "spin": 3, "S²": 3.76, "highest_filled_level_eV": -3.89, "dipole_D": -1.25, "next_configuration_eV": 0.79, "starts_tried": 19}, {"distance_Å": 1.3, "screening": 0.00226, "electrons": "42 σ, 44 π, 17 δ, 4 φ", "spin": 1, "S²": 0.76, "highest_filled_level_eV": -3.52, "dipole_D": -0.05, "next_configuration_eV": 0.21, "starts_tried": 19}, {"distance_Å": 1.4, "screening": 0.00167, "electrons": "42 σ, 44 π, 17 δ, 4 φ", "spin": 1, "S²": 0.76, "highest_filled_level_eV": -2.94, "dipole_D": 0.06, "next_configuration_eV": 0.67, "starts_tried": 14}, {"distance_Å": 1.5, "screening": 0.00124, "electrons": "42 σ, 44 π, 17 δ, 4 φ", "spin": 1, "S²": 0.76, "highest_filled_level_eV": -2.61, "dipole_D": -0.1, "next_configuration_eV": 0.62, "starts_tried": 14}, {"distance_Å": 1.6, "screening": 0.000921, "electrons": "42 σ, 44 π, 17 δ, 4 φ", "spin": 1, "S²": 0.76, "highest_filled_level_eV": -2.43, "dipole_D": -0.47, "next_configuration_eV": 0.45, "starts_tried": 19}, {"distance_Å": 1.8, "screening": 0.000508, "electrons": "42 σ, 44 π, 17 δ, 4 φ", "spin": 1, "S²": 0.78, "highest_filled_level_eV": -2.3, "dipole_D": -1.56, "next_configuration_eV": 0.25, "starts_tried": 18}, {"distance_Å": 2.0, "screening": 0.000279, "electrons": "42 σ, 44 π, 17 δ, 4 φ", "spin": 1, "S²": 0.81, "highest_filled_level_eV": -2.29, "dipole_D": -2.7, "next_configuration_eV": 0.15, "starts_tried": 23}, {"distance_Å": 2.2, "screening": 0.000156, "electrons": "42 σ, 44 π, 17 δ, 4 φ", "spin": 1, "S²": 0.84, "highest_filled_level_eV": -2.31, "dipole_D": -3.5, "next_configuration_eV": 0.08, "starts_tried": 19}, {"distance_Å": 2.4, "screening": 9.01e-05, "electrons": "42 σ, 44 π, 17 δ, 4 φ", "spin": 1, "S²": 0.86, "highest_filled_level_eV": -2.33, "dipole_D": -3.86, "next_configuration_eV": 0.01, "starts_tried": 23}, {"distance_Å": 2.6, "screening": 5.26e-05, "electrons": "42 σ, 45 π, 16 δ, 4 φ", "spin": 1, "S²": 0.91, "highest_filled_level_eV": -2.32, "dipole_D": -2.82, "next_configuration_eV": 0.04, "starts_tried": 19}, {"distance_Å": 2.8, "screening": 3.12e-05, "electrons": "42 σ, 45 π, 16 δ, 4 φ", "spin": 1, "S²": 0.91, "highest_filled_level_eV": -2.4, "dipole_D": -2.34, "next_configuration_eV": 0.07, "starts_tried": 19}, {"distance_Å": 3.0, "screening": 1.88e-05, "electrons": "42 σ, 45 π, 16 δ, 4 φ", "spin": 1, "S²": 0.9, "highest_filled_level_eV": -2.46, "dipole_D": -1.89, "next_configuration_eV": 0.08, "starts_tried": 19}, {"distance_Å": 3.25, "screening": 9.8e-06, "electrons": "42 σ, 45 π, 16 δ, 4 φ", "spin": 1, "S²": 0.9, "highest_filled_level_eV": -2.51, "dipole_D": -1.35, "next_configuration_eV": 0.07, "starts_tried": 19}, {"distance_Å": 3.5, "screening": 4.66e-06, "electrons": "42 σ, 45 π, 16 δ, 4 φ", "spin": 1, "S²": 0.89, "highest_filled_level_eV": -2.54, "dipole_D": -0.92, "next_configuration_eV": 0.06, "starts_tried": 19}, {"distance_Å": 3.75, "screening": 1.66e-06, "electrons": "42 σ, 45 π, 16 δ, 4 φ", "spin": 1, "S²": 0.89, "highest_filled_level_eV": -2.57, "dipole_D": -0.6, "next_configuration_eV": 0.04, "starts_tried": 19}]}, "convergence_with_the_basis": [{"distance_Å": 0.5, "r²SCAN_eV": {"double_zeta": 3053.3, "triple_zeta": 3022.5, "quadruple_zeta": 3018.9}, "triple_over_quadruple_in_%": 0.1}, {"distance_Å": 0.9, "r²SCAN_eV": {"double_zeta": 335.2, "triple_zeta": 331.9, "quadruple_zeta": 330.3}, "triple_over_quadruple_in_%": 0.5}, {"distance_Å": 1.5, "r²SCAN_eV": {"double_zeta": 30.47, "triple_zeta": 30.39, "quadruple_zeta": 30.24}, "triple_over_quadruple_in_%": 0.5}, {"distance_Å": 2.2, "r²SCAN_eV": {"double_zeta": 2.625, "triple_zeta": 2.603, "quadruple_zeta": 2.588}, "triple_over_quadruple_in_%": 0.6}], "against_VASP": {"about": "How close VASP's PAW files can come. These are other runs than those above: r²SCAN without spin and with Fermi smearing of 0.3 eV, for the pair and its atoms, so that both codes treat spin and occupations alike. The values are free energies. VASP had its PBE-made files, a cubic box of 11 Å and the stated cutoff. Its error is against PySCF with all electrons, and includes those of its frozen cores, its overlapping spheres, its cutoff and its box, and that of PySCF's basis. The box's reached 3.5% in tests with Cs, at 3 eV. VASP's error is given as a percentage only where the all-electron repulsion is over 3 eV. A null is a run that didn't converge or finish, as VASP's may not where its spheres overlap far.", "values": [{"distance_Å": 1.1, "all_electrons_eV": 140.2, "VASP_eV": {"Kr and Lu_3 at 400 eV": 112.8, "Kr and Lu at 400 eV": 154.1, "Kr_GW and Lu at 900 eV": 114.0}, "error_in_%": {"Kr and Lu_3 at 400 eV": -19.5, "Kr and Lu at 400 eV": 10.0, "Kr_GW and Lu at 900 eV": -18.7}}, {"distance_Å": 1.2, "all_electrons_eV": 94.47, "VASP_eV": {"Kr and Lu_3 at 400 eV": 84.68, "Kr and Lu at 400 eV": 105.5, "Kr_GW and Lu at 900 eV": 78.87}, "error_in_%": {"Kr and Lu_3 at 400 eV": -10.4, "Kr and Lu at 400 eV": 11.7, "Kr_GW and Lu at 900 eV": -16.5}}, {"distance_Å": 1.3, "all_electrons_eV": 64.08, "VASP_eV": {"Kr and Lu_3 at 400 eV": 62.36, "Kr and Lu at 400 eV": 72.33, "Kr_GW and Lu at 900 eV": 56.44}, "error_in_%": {"Kr and Lu_3 at 400 eV": -2.7, "Kr and Lu at 400 eV": 12.9, "Kr_GW and Lu at 900 eV": -11.9}}, {"distance_Å": 1.4, "all_electrons_eV": 43.94, "VASP_eV": {"Kr and Lu_3 at 400 eV": 45.31, "Kr and Lu at 400 eV": 49.54, "Kr_GW and Lu at 900 eV": 41.24}, "error_in_%": {"Kr and Lu_3 at 400 eV": 3.1, "Kr and Lu at 400 eV": 12.7, "Kr_GW and Lu at 900 eV": -6.1}}, {"distance_Å": 1.5, "all_electrons_eV": 30.42, "VASP_eV": {"Kr and Lu_3 at 400 eV": 32.46, "Kr and Lu at 400 eV": 33.83, "Kr_GW and Lu at 900 eV": 30.21}, "error_in_%": {"Kr and Lu_3 at 400 eV": 6.7, "Kr and Lu at 400 eV": 11.2, "Kr_GW and Lu at 900 eV": -0.7}}, {"distance_Å": 1.6, "all_electrons_eV": 21.17, "VASP_eV": {"Kr and Lu_3 at 400 eV": 22.87, "Kr and Lu at 400 eV": 23.08, "Kr_GW and Lu at 900 eV": 21.87}, "error_in_%": {"Kr and Lu_3 at 400 eV": 8.0, "Kr and Lu at 400 eV": 9.0, "Kr_GW and Lu at 900 eV": 3.3}}, {"distance_Å": 1.8, "all_electrons_eV": 10.32, "VASP_eV": {"Kr and Lu_3 at 400 eV": 10.87, "Kr and Lu at 400 eV": 10.86, "Kr_GW and Lu at 900 eV": 10.89}, "error_in_%": {"Kr and Lu_3 at 400 eV": 5.4, "Kr and Lu at 400 eV": 5.2, "Kr_GW and Lu at 900 eV": 5.6}}, {"distance_Å": 2.0, "all_electrons_eV": 5.049, "VASP_eV": {"Kr and Lu_3 at 400 eV": 5.057, "Kr and Lu at 400 eV": 5.243, "Kr_GW and Lu at 900 eV": 5.24}, "error_in_%": {"Kr and Lu_3 at 400 eV": 0.2, "Kr and Lu at 400 eV": 3.8, "Kr_GW and Lu at 900 eV": 3.8}}, {"distance_Å": 2.2, "all_electrons_eV": 2.505, "VASP_eV": {"Kr and Lu_3 at 400 eV": 2.416, "Kr and Lu at 400 eV": 2.58, "Kr_GW and Lu at 900 eV": 2.564}}, {"distance_Å": 2.4, "all_electrons_eV": 1.283, "VASP_eV": {"Kr and Lu_3 at 400 eV": 1.214, "Kr and Lu at 400 eV": 1.311, "Kr_GW and Lu at 900 eV": 1.301}}]}, "notes_on_the_results": {"doubts": ["At 3, 3.25, 3.5 Å a coupled-cluster amplitude is over 0.25, so one determinant describes the pair poorly, and MP2 and CCSD(T) are less sure there."]}, "run_times": ["a free atom's levels in PySCF, in r²SCAN and then Hartree–Fock, to choose its frozen core, 2 runs (1 atoms): 3 to 18 s each on 16 vCPUs (AMD EPYC, Intel Xeon).", "all-electron runs of a free atom in PySCF: a search of its configurations in r²SCAN, and then LDA, PBE0, ωB97M-V, Hartree–Fock, MP2 and CCSD(T), 2 runs (1 atoms): 44 to 147 s each on 16 vCPUs (AMD EPYC, Intel Xeon).", "all-electron runs of the pair at each distance in PySCF: a search of its configurations in r²SCAN, and then LDA, PBE0, ωB97M-V, Hartree–Fock, MP2 and CCSD(T) (2 atoms): 19,333 s on 32 vCPUs (AMD EPYC).", "a search of the pair's configurations, in all-electron Hartree–Fock in PySCF (2 atoms): 6,807 s on 32 vCPUs (Intel Xeon).", "all-electron runs of a free atom in PySCF, from each high-spin filling of its s and d orbitals: r²SCAN, LDA, PBE0, ωB97M-V, Hartree–Fock, MP2 and CCSD(T) (1 atoms): 289 s on 16 vCPUs (Intel Xeon).", "all-electron r²SCAN single points without spin in PySCF, of the pair and its atoms (2 atoms): 291 s on 16 vCPUs (AMD EPYC)."]}